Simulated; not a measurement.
{"formula": "La2Pt6Si", "space_group": "C2/m", "property": "optical response and colour of a metal", "method": {"name": "r²SCAN", "program": "dft", "known_error": "In our tests on 21 metals, its reflectance near 633 nm missed the measured one by 4 percentage points in the median, but by 19 to 28 in copper, TiN and AuAl₂, and in an earlier test by 38 in VN."}, "notes": ["The spectrum is that of independent particles, without local fields or spin–orbit coupling. The free electrons' damping isn't calculated, but taken as 0.1 eV. The transitions between bands are smeared by 0.1 eV, and their lifetimes, which would smooth peaks and dips, are left out.", "A reflectance is a flat surface's at normal incidence, and the colour is that of its mirror reflection in daylight. They and ε are means over polarisations. The film is free-standing and has that mean ε, and the sunlight is AM1.5G. The sphere is far smaller than the wavelength, and a value for a range is a mean over photon energy.", "r²SCAN misplaces the f levels of La, so the transitions from or to them are unreliable.", "The lowest plasmon is taken as the first energy at which ε₁ rises through zero with an ε₂ under 2, or under 5 if that zero is sharp. The strongest peak of energy loss can lie far higher. Over 8 eV ε₁ often grazes zero, so the plasmon can be many eV wide, and another zero could have counted. Its energy hasn't been tested against measurement."], "values": {"unscreened_plasma_energy_of_free_electrons_eV": 3.7, "least_unscreened_plasma_energy_over_polarisations_eV": 3.27, "polarisation_of_plasmon_and_onset": "in the direction in which the crystal conducts best", "lowest_plasmon_eV": 12.73, "interband_onset_eV": null, "reflectance_percent": {"450 nm": 50, "550 nm": 55, "633 nm": 59, "650 nm": 59}, "permittivity_at_633_nm": {"ε1": -1.6, "ε2": 26}, "interband_ε2": {"0.5 eV": 34, "0.75 eV": 24, "1 eV": 27, "1.25 eV": 31, "1.5 eV": 33, "2 eV": 24, "3 eV": 14, "5 eV": 9.4}, "plasmonic_quality_−ε1/ε2_at_633_nm": 0.06, "colour_CIELAB": {"L*": 79, "a*": 2, "b*": 6, "C*": 6}, "sunlight_absorbed_by_an_opaque_piece_percent": 44, "daylight_through_a_10_nm_film_percent": 22, "width_of_hyperbolic_range_eV": 0.0, "absorption_of_a_small_sphere_in_water_um2_per_um3": {"400 to 700 nm": 15, "700 to 1350 nm": 3.8}, "mean_interband_ε2_from_800_to_2500_nm": 29}, "structure": {"cell": {"a": 9.865, "b": 5.707, "c": 6.207, "beta": 104.54}, "sites": [["La", "4i", 0.3607, 0, 0.1573], ["Pt", "4i", 0.1183, 0, 0.6997], ["Pt", "8j", 0.1365, 0.2518, 0.3065], ["Si", "2a", 0, 0, 0]], "relaxed_in": "r²SCAN", "starting_structure": "a calculated one from the Alexandria database"}, "ground_state": {"method": "r²SCAN", "program": "dft", "energy_above_hull_meV_per_atom": 43, "magnetic_order": "none"}, "notes_on_the_results": {"notes": ["The free electrons' plasma energy is 3.70 eV (4.0 at 39° from a, 3.8 along b and 3.3 at 24° from c). The plasmon is given for light polarised in the direction in which the crystal conducts best. That polarisation's ε₁ first rises through zero at 0.76 eV, but with an ε₂ of 30 that is too damped to count as a plasmon. The lowest zero that is sharp, or has little loss, is the plasmon at 12.73 eV.", "Up to 8 eV, the mean ε₂ of the transitions between bands has a local peak of 33 at 1.6 eV. For light polarised in the direction in which the crystal conducts best, the ε₂ of the transitions between bands is already over 1 at 0.3 eV, the lowest energy that is looked at, so no onset is given. A clear window, in which it stays under 1 just above the plasmon, is looked for only where the plasmon lies under 5 eV.", "At 633 nm, by axis, ε is −6.1 + 24i at 6° from a, −0.69 + 30i along b and 1.9 + 23i nearly perpendicular to the ab plane. Depending on the polarisation, the reflectance runs from 54 to 62%, a contrast of 7 points by the unrounded values.", "The absorption of a small sphere of it in water has no strong, clear peak between 0.5 and 5 eV, but rises to 52 μm² per μm³ by 5 eV. The sphere's plasmon needs ε₁ near −3.5 and a small ε₂.", "From 1.55 eV to 4.49 eV, ε₁ is negative for one polarisation and positive for another, and that is the widest of several such stretches. But to count as hyperbolic it has to be larger in size than ε₂ in both, and no such range is 0.05 eV wide. Within that stretch it comes nearest at 1.74 eV, where ε is −5.2 + 31i along a and 6.2 + 36i along b."]}, "run_times": {"this_property": ["r²SCAN single point with independent-particle optics (9 atoms, 384 k-points, 172 bands, k·p interpolation between the k-points): 2.8 min on 4 vCPUs (AMD EPYC)."]}}